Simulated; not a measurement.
{"formula": "Ca3MgMnO6", "space_group": "R-3c", "property": "band gap", "method": {"name": "HSE06, without phonons or spin–orbit coupling", "program": "dft", "known_error": "In our tests on 44 magnetic insulators of 3d metals, HSE06 missed the measured gap, mostly an edge of absorption, by 0.7 eV on average, and was usually too wide."}, "notes": ["Excitations within a partly filled d shell can absorb light far below this gap.", "Coordinates of k are in the reciprocal axes of the conventional cell.", "The remaining notes are on the crystal's structure and ground state.", "r²SCAN+U can choose the wrong magnetic order, or give one to a crystal that really has none."], "structure": {"cell": {"a": 9.13, "c": 10.518}, "sites": [["Ca", "18e", 0.3632, 0, 0.25], ["Mg", "6a", 0, 0, 0.25], ["Mn", "6b", 0, 0, 0], ["O", "36f", 0.025, 0.1774, 0.3905]], "relaxed_in": "r²SCAN+U (U = 1.7 eV on Mn)", "starting_structure": "a guess, made by putting other elements into another crystal's structure, and relaxing or resizing it with learned potentials"}, "values": {"band_gap_eV": 4.38, "gap_type": "indirect", "valence_top_at": "zone-boundary point k = (0, 1, 0.5)", "conduction_bottom_at": "Γ", "least_direct_gap_eV": 4.49, "least_direct_gap_at": "Γ", "sizes_of_the_largest_moments_within_atomic_spheres_μB": {"Mn": 2.61}}, "ground_state": {"method": "r²SCAN+U", "program": "dft", "energy_above_hull_meV_per_atom": 0, "band_gap_eV": 3.2, "magnetic_order": "antiferromagnetic"}, "run_times": {"this_property": ["HSE06 single point with band energies (22 atoms, 3×3×3 k-mesh, bands at 3 k-points, spin-polarised): 45 s on 16 vCPUs (AMD EPYC)."]}}